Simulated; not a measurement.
{"formula": "Tl2BaMnCl6", "space_group": "P2_1/c", "property": "relaxed structure and formation energy", "method": {"name": "r²SCAN+U+rVV10 (U = 1.7 eV on Mn)", "program": "our DFT code", "known_error": "On oxides and halides with a U in our tests, it missed measured formation enthalpies by 0.03 eV per atom and volumes by 2% on average. Its competing phases and elements may have used any of our builds. Put on one zero, their energies agreed within 0.13 meV per atom in nine of ten, but about one magnetic run in fifty ended in another state."}, "notes": ["A learned potential took the relaxation's first steps, and DFT finished it. No distortion of lower symmetry was looked for, except any that an order of spins or orbitals brings, so the crystal may be unstable against one.", "The values with spin–orbit coupling rest on a further run, with no atom moved and the spins started along c. All the others leave it out. In our tests on six compounds, our DFT code and VASP differed by 0.01 eV per atom on average in the coupling's effect on the formation energy.", "The hull is built from a list of measured and predicted phases of these elements, in the same method. Most of those were relaxed by a learned potential and then loosely by DFT, which in a few left the potential's cell as it was.", "The energies of the metals with a U, and of O₂, F₂ and Cl₂, each have a shift that is fitted to measured formation enthalpies.", "A label such as Cl1 counts that element's sites, in the structure's order.", "The formation energy is relative to hcp Tl, bcc Ba, Mn's fitted energy and Cl₂'s fitted energy.", "Our list of phases has no other structure of this formula, so none was compared.", "In our tests on five chlorides and bromides, the gap in r²SCAN with a U was up to 1.5 eV too narrow.", "With spin–orbit coupling a gap in r²SCAN+U+rVV10 is usually too narrow, so it needn't be nearer the real one than the gap without.", "r²SCAN+U+rVV10 can choose the wrong magnetic order, or give one to a crystal that really has none."], "caution": "Some of these results are doubtful; see the notes after them.", "structure": {"cell": {"a": 7.018, "b": 7.905, "c": 12.819, "beta": 124.51}, "sites": [["Tl", "4e", 0.2787, 0.0805, 0.7456], ["Ba", "2a", 0, 0, 0], ["Mn", "2d", 0.5, 0, 0.5], ["Cl", "4e", 0.158, 0.0392, 0.2723], ["Cl", "4e", 0.2384, 0.6621, 0.0431], ["Cl", "4e", 0.4059, 0.218, 0.0591]], "relaxed_in": "r²SCAN+U+rVV10 (U = 1.7 eV on Mn)", "before_relaxation": {"source": "a calculated one from the Alexandria database", "space_group": "P2_1/c", "cell": {"a": 7.458, "b": 7.789, "c": 12.962, "beta": 124.03}, "sites": [["Tl", "4e", 0.2785, 0.0678, 0.7541], ["Ba", "2a", 0, 0, 0], ["Mn", "2d", 0.5, 0, 0.5], ["Cl", "4e", 0.1688, 0.031, 0.2764], ["Cl", "4e", 0.2778, 0.6781, 0.0538], ["Cl", "4e", 0.3862, 0.2224, 0.0583]]}}, "values": {"formation_energy_eV_per_atom": -1.792, "energy_above_hull_meV_per_atom": 66, "band_gap_eV": 4.13, "gap_is_direct": false, "least_direct_gap_eV": 4.23, "density_g_per_cm3": 4.61, "volume_Å3_per_atom": 29.3, "magnetic_order": "ferromagnetic", "kind_of_order_is_decided_in_this_method": false, "net_moment_μB_per_formula_unit": 5.0, "formation_energy_with_spin_orbit_eV_per_atom": -1.756, "band_gap_with_spin_orbit_eV": 3.85, "dimensions_of_bonding": 3, "is_polar": false, "nearest_neighbours_Å": {"Mn–Cl": 2.54, "Ba–Cl": 3.02, "Tl–Cl": 3.09}, "neighbours": {"Tl": "7 Cl at 3.09 to 3.54 Å [1 more Cl at 3.75 Å]", "Ba": "6 Cl (2 at 3.02 and 4 at 3.03 Å) [BaCl₆ octahedron, angles 84 to 96°]", "Mn": "6 Cl (4 at 2.54 and 2 at 2.56 Å) [MnCl₆ octahedron]", "Cl1": "1 Mn at 2.54 Å, 1 Ba at 3.02 Å and 2 Tl at 3.09 and 3.19 Å", "Cl2": "1 Mn at 2.54 Å, 1 Ba at 3.03 Å and 3 Tl (1 at 3.11, 1 at 3.47 and 1 at 3.54 Å)", "Cl3": "1 Mn at 2.56 Å, 1 Ba at 3.03 Å and 2 Tl at 3.23 and 3.39 Å"}, "lowest_mixture_of_other_formulas": [{"formula": "TlMnCl3", "space_group": "Pnma", "share_of_atoms": 0.5, "formation_energy_eV_per_atom": -1.48, "structure_is_from": "the Materials Project"}, {"formula": "BaCl2", "space_group": "Pnma", "share_of_atoms": 0.3, "formation_energy_eV_per_atom": -2.955, "structure_is_from": "the Materials Project"}, {"formula": "TlCl", "space_group": "Pm-3m", "share_of_atoms": 0.2, "formation_energy_eV_per_atom": -1.158, "structure_is_from": "the Materials Project"}], "energy_above_that_mixture_meV_per_atom": 66}, "notes_on_the_results": {"notes": ["Another state ties with parallel spins, which are shown by convention.", "Through its 7 Cl, Tl shares a face with 1 Ba, edges with 3 Tl, 1 Ba and 3 Mn, and corners with 4 Tl, 2 Ba and 1 Mn. Through its 6 Cl, Ba shares faces with 2 Tl, edges with 2 Tl, and corners with 4 Tl and 6 Mn. Through its 6 Cl, Mn shares edges with 6 Tl, and corners with 2 Tl and 6 Ba.", "The magnetic order is undecided, since the lowest states are too close to rank with confidence. The spins lie 7.0 Å or more apart and hardly couple, so they would be paramagnetic at all but the lowest temperatures.", "The gap depends on the order: in r²SCAN+U+rVV10 and on the same k-points, another state, with opposed spins and no net moment, has a gap that is 0.22 eV wider.", "Occupations of the d shells' natural orbitals, out of 1 for each spin, with U = 1.7 eV on Mn: Mn, majority 1.00 × 3, 0.99 × 2 and minority 0.09 × 2, 0.02 × 3.", "The band gap runs from the top of the valence bands at the zone-boundary point k = (0.5, 0, −1) in the majority spin to the bottom of the conduction bands at Γ in the other. The least direct gap within one spin lies at the zone-boundary point k = (0.5, 0, −1). Here k is in the reciprocal axes of the conventional cell."]}, "run_times": {"relaxation_and_ground_state": ["The learned potential PET-OMat, first guess at the structure, which DFT may not use (20 atoms): 7 s on 4 vCPUs (Intel Xeon).", "Our DFT code, r²SCAN+U+rVV10 single point, 8 runs (spin-polarised): from 7 s (20 atoms, 16 k-points, light settings) to 16 s (40 atoms, 8 k-points, light settings) on 16 vCPUs (Intel Xeon), summing to 93 s.", "Our DFT code, r²SCAN+U+rVV10 single point (20 atoms, 12 k-points, spin-polarised, light settings): 21 s on 4 vCPUs (Intel Xeon).", "Our DFT code, r²SCAN+U+rVV10 relaxation, 5 runs (spin-polarised): from 17 s (20 atoms, 24 k-points, 2 steps) to 32 s (20 atoms, 72 k-points, 2 steps) on 16 vCPUs (Intel Xeon), summing to 2.3 min.", "Our DFT code, r²SCAN+U+rVV10 single point with band energies, 3 runs (20 atoms, spin-polarised): from 21 s (12 k-points, bands at 15 k-points) to 36 s (72 k-points, bands at 52 k-points) on 16 vCPUs (Intel Xeon), summing to 93 s.", "Our DFT code, r²SCAN+U+rVV10+SOC single point with band energies, 2 runs (20 atoms, 12 k-points): 40 s (with a search for the band edges over many further k-points) and 50 s (bands at 15 k-points) on 16 vCPUs (Intel Xeon).", "Together these used 1.9 vCPU-hours."]}}